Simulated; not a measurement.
{"material": "amorphous Hf₀.₉Be₀.₁O₁.₉ on 4H-SiC", "family": "amorphous insulators on GaN and silicon carbide", "design": {"channel": "4H-SiC", "host": "Hf", "guest": "Be", "share": 0.1, "nitrogen": 0}, "what": "one cell of amorphous Hf₀.₉Be₀.₁O₁.₉", "formula": "Be4Hf32O68", "method": "Quenched from the melt with the learned potential PET-MAD, which also gave the vibrations, and relaxed with its cell in r²SCAN (our DFT code). The gap with vibrations is from one snapshot, so its difference from the gap at rest is noisy. A gap is at Γ. It passes over one filled level for every 20 anions, and up to as many empty ones that are spread over fewer than ten atoms. The optical permittivity is from r²SCAN in VASP.", "check_against_measurements": {"summary": "Barriers for holes were compared with 18 photoemission values from three groups, mostly of simple oxides on GaN. A change of insulator within one group's values was 0.63 eV off, against 1.03 eV for predicting no change, but among the metal oxides alone it was hardly better than predicting no change. Barriers for electrons failed the same check (1.6 eV off, no better than no change), and oxynitrides, the interface's own dipole and the other properties are unchecked.", "properties": {"barrier for holes": {"bar": "missed, with an error in a change of 0.63 eV, where 0.5 was allowed and predicting no change gives 1.03", "least_change_taken_as_resolved": "0.65 eV"}}, "failed": {"barrier for electrons": "an error in a change of 1.63 eV, against a bar of 0.50 and 1.60 for predicting no change"}}, "known_limit": "Against 12 measured cases on GaN and SiC, ten of this method's conduction edges were within about 0.8 eV, as often high as low. MgO's was about 3 eV too low, and that of an oxide of Al and Ti 1.5 eV too high. So a change in the barrier for electrons between insulators was no better than predicting none.", "caveats": ["By our own rule, a cell is partly crystallised if its cations' strongest Bragg peak is over half a perfect crystal's. Glassy ones have 0.15 to 0.4 of it, and some lie between.", "The hybrid's gaps of these glasses can miss those of real films by about 2 eV either way. Silica's is 9.9 eV against a measured 8.9 (Afanas'ev and Stesmans, 2000), and MgO's barriers on GaN are 2.3 eV for holes and 0.1 for electrons, against a measured 1.2 and 2.8 (Supardan and colleagues, 2019)."], "quench_ps": 14.1, "partly_crystallised": false, "density_g_cm3": 8.371, "optical_permittivity_zz": 3.863, "gap_ev": {"r2scan": 4.577, "hse06": 5.681, "dielectric_dependent_pbe0": 6.528, "dielectric_dependent_pbe0_with_vibrations": 6.344}, "cations": {"Be": {"anions_around": 3.75, "median_bond_angstrom": 1.607}, "Hf": {"anions_around": 6.156, "median_bond_angstrom": 2.095}}, "largest_force_left_ev_angstrom": 0.059, "structure_from_learned_potential": {"lattice_angstrom": [[11.079, 0.0, 0.0], [0.0, 11.079, 0.0], [0.0, 0.0, 11.079]], "sites_fractional": [["Hf", 0.3348, 0.0946, 0.0239], ["O", 0.406, 0.1168, 0.5482], ["O", 0.0713, 0.3975, 0.2578], ["Hf", 0.0527, 0.1037, 0.9283], ["O", 0.8646, 0.5403, 0.1366], ["O", 0.6223, 0.2201, 0.491], ["O", 0.5795, 0.0288, 0.348], ["Hf", 0.6305, 0.8624, 0.4415], ["O", 0.0449, 0.9137, 0.3934], ["O", 0.74, 0.4602, 0.3272], ["O", 0.4451, 0.8621, 0.4506], ["O", 0.9284, 0.9769, 0.008], ["O", 0.5565, 0.8131, 0.2583], ["O", 0.1355, 0.1816, 0.3314], ["Hf", 0.0037, 0.4279, 0.0841], ["Be", 0.8274, 0.6517, 0.0494], ["Hf", 0.2826, 0.5939, 0.0542], ["O", 0.146, 0.498, 0.9643], ["Hf", 0.337, 0.9431, 0.5758], ["Hf", 0.2172, 0.4805, 0.3294], ["O", 0.948, 0.1794, 0.8006], ["Hf", 0.2347, 0.3417, 0.8964], ["Hf", 0.8896, 0.9667, 0.4941], ["O", 0.022, 0.8418, 0.1801], ["O", 0.4569, 0.6733, 0.0434], ["O", 0.4104, 0.9225, 0.0906], ["O", 0.2265, 0.1517, 0.8767], ["Hf", 0.1292, 0.012, 0.2647], ["O", 0.6968, 0.1281, 0.7878], ["O", 0.6091, 0.7893, 0.623], ["O", 0.7899, 0.7534, 0.1611], ["O", 0.848, 0.5987, 0.7047], ["Hf", 0.4239, 0.3133, 0.1945], ["Hf", 0.4269, 0.9558, 0.2844], ["O", 0.5775, 0.2434, 0.2532], ["Hf", 0.9639, 0.2495, 0.326], ["O", 0.1852, 0.4754, 0.5205], ["O", 0.5714, 0.4197, 0.1099], ["Hf", 0.7409, 0.3538, 0.4879], ["Be", 0.6334, 0.1599, 0.3594], ["O", 0.8956, 0.4267, 0.9155], ["Be", 0.2903, 0.8511, 0.1053], ["Hf", 0.7748, 0.2988, 0.847], ["Hf", 0.0484, 0.8257, 0.9997], ["Hf", 0.5747, 0.1236, 0.6391], ["O", 0.4142, 0.5647, 0.6045], ["Hf", 0.7205, 0.3309, 0.1827], ["O", 0.2525, 0.8577, 0.2409], ["O", 0.7117, 0.9924, 0.5478], ["Hf", 0.1238, 0.75, 0.3379], ["Hf", 0.2706, 0.1934, 0.4594], ["Hf", 0.4732, 0.4424, 0.7216], ["Hf", 0.6493, 0.059, 0.947], ["O", 0.3358, 0.3322, 0.3597], ["O", 0.3858, 0.4836, 0.913], ["O", 0.2913, 0.3873, 0.7282], ["O", 0.1562, 0.6118, 0.1923], ["O", 0.0603, 0.4058, 0.7238], ["O", 0.1567, 0.2536, 0.5815], ["O", 0.9772, 0.6493, 0.3693], ["O", 0.2649, 0.6416, 0.3936], ["O", 0.2764, 0.0172, 0.3958], ["O", 0.8035, 0.3159, 0.6637], ["O", 0.3364, 0.2821, 0.0368], ["O", 0.1805, 0.0037, 0.6358], ["O", 0.6911, 0.6515, 0.0013], ["O", 0.3415, 0.4801, 0.1866], ["Hf", 0.691, 0.6266, 0.6296], ["O", 0.5071, 0.2726, 0.7012], ["O", 0.8979, 0.2996, 0.1571], ["O", 0.3703, 0.1268, 0.2041], ["O", 0.3321, 0.7912, 0.702], ["O", 0.7752, 0.2237, 0.3341], ["O", 0.1863, 0.7948, 0.5237], ["O", 0.4885, 0.112, 0.942], ["O", 0.2242, 0.7667, 0.0146], ["O", 0.6912, 0.9659, 0.1026], ["O", 0.0919, 0.9251, 0.8538], ["O", 0.9527, 0.0756, 0.2432], ["O", 0.4808, 0.9728, 0.6992], ["O", 0.9465, 0.683, 0.9536], ["O", 0.5639, 0.6219, 0.7827], ["Hf", 0.8538, 0.9363, 0.1806], ["Hf", 0.9852, 0.5551, 0.8038], ["O", 0.0791, 0.2762, 0.9972], ["O", 0.1155, 0.6619, 0.7222], ["O", 0.9471, 0.1333, 0.5021], ["O", 0.1657, 0.0183, 0.0747], ["Hf", 0.9779, 0.2572, 0.6334], ["O", 0.6304, 0.4671, 0.5827], ["Hf", 0.8184, 0.6295, 0.3035], ["Hf", 0.5622, 0.5319, 0.9673], ["Hf", 0.2561, 0.6332, 0.5828], ["Be", 0.1816, 0.3877, 0.634], ["O", 0.927, 0.3578, 0.4738], ["O", 0.7986, 0.8916, 0.3522], ["O", 0.9353, 0.8677, 0.6315], ["O", 0.6327, 0.4104, 0.85], ["Hf", 0.5993, 0.7963, 0.0843], ["O", 0.7236, 0.2218, 0.0116], ["O", 0.7176, 0.6845, 0.4511], ["Hf", 0.1004, 0.8527, 0.685], ["Hf", 0.5025, 0.8028, 0.7657], ["O", 0.5901, 0.8756, 0.9102]]}, "structure_after_r2scan": {"lattice_angstrom": [[11.065, -0.049, 0.119], [-0.049, 11.222, -0.01], [0.119, -0.01, 10.922]], "sites_fractional": [["Hf", 0.3374, 0.0951, 0.0226], ["O", 0.4024, 0.1177, 0.5522], ["O", 0.0753, 0.3945, 0.254], ["Hf", 0.0559, 0.1016, 0.9254], ["O", 0.8696, 0.5416, 0.1356], ["O", 0.623, 0.2185, 0.4979], ["O", 0.5787, 0.0309, 0.3472], ["Hf", 0.6276, 0.8629, 0.4416], ["O", 0.0424, 0.9121, 0.3962], ["O", 0.7418, 0.4586, 0.3292], ["O", 0.4426, 0.8646, 0.4509], ["O", 0.933, 0.9749, 0.007], ["O", 0.556, 0.816, 0.2566], ["O", 0.1353, 0.179, 0.3316], ["Hf", 0.0046, 0.4257, 0.0815], ["Be", 0.8312, 0.6511, 0.0496], ["Hf", 0.2839, 0.5948, 0.0537], ["O", 0.1503, 0.4946, 0.9663], ["Hf", 0.3348, 0.9449, 0.5782], ["Hf", 0.2168, 0.4813, 0.3299], ["O", 0.9504, 0.1791, 0.8013], ["Hf", 0.2382, 0.3387, 0.8978], ["Hf", 0.8844, 0.9703, 0.4967], ["O", 0.0228, 0.841, 0.1793], ["O", 0.4594, 0.6737, 0.0435], ["O", 0.4096, 0.9245, 0.0878], ["O", 0.2305, 0.1508, 0.8744], ["Hf", 0.1286, 0.0102, 0.2672], ["O", 0.6987, 0.1292, 0.7866], ["O", 0.607, 0.7894, 0.6234], ["O", 0.7921, 0.7518, 0.1619], ["O", 0.8443, 0.5984, 0.699], ["Hf", 0.4248, 0.315, 0.1945], ["Hf", 0.4279, 0.958, 0.2824], ["O", 0.5741, 0.2481, 0.263], ["Hf", 0.9646, 0.2469, 0.3233], ["O", 0.1859, 0.4788, 0.5214], ["O", 0.5741, 0.4183, 0.1111], ["Hf", 0.7409, 0.3523, 0.4905], ["Be", 0.6323, 0.1605, 0.3634], ["O", 0.895, 0.4257, 0.9151], ["Be", 0.2902, 0.8527, 0.1036], ["Hf", 0.7728, 0.2997, 0.8494], ["Hf", 0.0517, 0.8237, 0.9969], ["Hf", 0.568, 0.1252, 0.6462], ["O", 0.4166, 0.5682, 0.605], ["Hf", 0.7193, 0.3282, 0.1847], ["O", 0.2512, 0.8585, 0.241], ["O", 0.7058, 0.9926, 0.5497], ["Hf", 0.1242, 0.7491, 0.3387], ["Hf", 0.2704, 0.1922, 0.4582], ["Hf", 0.4724, 0.4443, 0.7221], ["Hf", 0.6524, 0.0557, 0.9462], ["O", 0.3329, 0.3334, 0.3609], ["O", 0.3894, 0.4836, 0.9121], ["O", 0.2886, 0.3913, 0.7272], ["O", 0.1584, 0.6132, 0.1942], ["O", 0.0555, 0.41, 0.7181], ["O", 0.1577, 0.2569, 0.5814], ["O", 0.9755, 0.6495, 0.3715], ["O", 0.2666, 0.6425, 0.3919], ["O", 0.2773, 0.0179, 0.3954], ["O", 0.8038, 0.3171, 0.6658], ["O", 0.342, 0.2802, 0.0344], ["O", 0.1743, 0.0026, 0.6329], ["O", 0.6959, 0.6486, 0.0012], ["O", 0.3416, 0.479, 0.1834], ["Hf", 0.6865, 0.6275, 0.6279], ["O", 0.5029, 0.274, 0.7097], ["O", 0.8975, 0.2997, 0.1562], ["O", 0.3748, 0.1287, 0.2034], ["O", 0.3302, 0.7904, 0.7005], ["O", 0.7741, 0.2226, 0.335], ["O", 0.1854, 0.7946, 0.522], ["O", 0.492, 0.1067, 0.9368], ["O", 0.2269, 0.7668, 0.0132], ["O", 0.6951, 0.9625, 0.1016], ["O", 0.0949, 0.9235, 0.8509], ["O", 0.9522, 0.0733, 0.2446], ["O", 0.4764, 0.9713, 0.7036], ["O", 0.9486, 0.6829, 0.951], ["O", 0.5639, 0.6232, 0.7845], ["Hf", 0.8558, 0.9337, 0.1808], ["Hf", 0.98, 0.5562, 0.798], ["O", 0.0809, 0.2741, 0.9949], ["O", 0.1109, 0.6649, 0.7208], ["O", 0.9455, 0.134, 0.5033], ["O", 0.1681, 0.0181, 0.0744], ["Hf", 0.9781, 0.2588, 0.6333], ["O", 0.6303, 0.4666, 0.585], ["Hf", 0.8189, 0.626, 0.3033], ["Hf", 0.5647, 0.5322, 0.9686], ["Hf", 0.2586, 0.6359, 0.5821], ["Be", 0.1799, 0.3906, 0.6338], ["O", 0.9278, 0.3555, 0.4711], ["O", 0.7974, 0.8935, 0.3541], ["O", 0.9268, 0.8713, 0.6351], ["O", 0.6347, 0.4118, 0.8506], ["Hf", 0.6045, 0.7943, 0.0823], ["O", 0.7212, 0.2187, 0.0148], ["O", 0.7122, 0.685, 0.4476], ["Hf", 0.0928, 0.8522, 0.68], ["Hf", 0.4993, 0.8029, 0.767], ["O", 0.5948, 0.8741, 0.9082]]}, "run_times": ["r²SCAN and HSE06 on the channel's crystal in our DFT code (8 atoms): 8 s on 16 vCPUs (Intel Xeon).", "melt, quench and vibrations of the glass with PET-MAD, 6 runs (104 atoms): 2,281 to 2,843 s each on 4 vCPUs (AMD EPYC).", "r²SCAN relaxation of the glass in our DFT code, 6 runs (104 atoms): 133 to 531 s each on 16 vCPUs (AMD EPYC).", "levels of the glass in our DFT code, once with HSE06 and twice with dielectric-dependent PBE0, 6 runs (104 atoms): 481 to 760 s each on 16 vCPUs (AMD EPYC).", "melt and quench of the insulator on the channel with PET-MAD, 10 runs (273 atoms): 1,075 to 2,692 s each on 16 vCPUs (AMD EPYC).", "r²SCAN relaxation of the stack in our DFT code, 10 runs (369 atoms): 225 to 650 s each on 16 vCPUs (AMD EPYC, Intel Xeon)."]}